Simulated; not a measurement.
{"formula": "CoGa0.733Zr0.267", "space_group": "Pm-3m", "property": "random alloy", "of": {"alloy": "CoGa1-xZrx", "x": 0.267}, "method": {"name": "r²SCAN on a special quasirandom cell of 60 atoms, at 0 K and without the entropy of mixing", "program": "The DFT code, and icet 4.0 for the arrangement", "known_error": "We have no test on such alloys, and in our tests on eight alloys of two metals, the mixing energy missed the measured or fitted one by 17 meV per atom on average, and by 48 in Cu–Au."}, "notes": ["In our tests on metals, r²SCAN made strong magnets' moments 14% too large on average, and gave moments to many that have no magnetic order, which can also shift a mixing energy.", "The distances are means over each shared site's 8 nearest atoms.", "r²SCAN puts the magnetic metals Cr, Fe and Co too low in energy beside many of their compounds, so one that has been made can seem unstable, most of all where that element is among its competing phases. In our tests, the formation energies of CoSb, Co₂P, Zr₂Co, HfCo₂, FeGe, FeSi and Cr₃Si lay about 0.1 to 0.2 eV per atom above measured ones, but those of Pt's alloys with Cr or Fe (CrPt₃, FePt, FePt₃ and Fe₃Pt) lay about as far below."], "caution": "Some of these results are doubtful; see the notes after them.", "structure": {"cell": {"a": 2.96}, "sites": [["Co", "1a", 0, 0, 0], [{"Ga": 0.733, "Zr": 0.267}, "1b", 0.5, 0.5, 0.5]], "relaxed_in": "r²SCAN", "starting_structure": "one between the relaxed CoGa and ZrCo, both begun in the structure of CoGa, which is a measured one from the Crystallography Open Database"}, "values": {"mixing_energy_meV_per_atom": -9.2, "interaction_parameter_eV_per_shared_site": -0.094, "formation_energy_eV_per_atom": -0.232, "net_spin_moment_μB_per_atom": 0.0, "mean_sizes_of_spin_moments_in_atomic_spheres_μB": {"Co": 1.01}, "density_g_per_cm3": 8.61, "volume_Å3_per_atom": 12.95, "volume_above_vegards_law_percent": 1.0, "mean_nearest_neighbour_distances_Å": {"Co–Ga": 2.54, "Co–Zr": 2.62}}, "ground_state": {"method": "r²SCAN", "program": "dft", "energy_above_hull_meV_per_atom": 92}, "notes_on_the_results": {"notes": ["Those differ slightly, which adds to the error of any difference between the runs, and can by itself fail a check.", "Among measured and predicted phases the hull is of ZrCo6Ga6 (Immm), Co2ZrGa (Fm-3m) and Co, and lies 101 meV per atom below the end members in this structure, from which the mixing energy is taken.", "The mixing energy takes the end members on the cell's own k-points, and would be −9.1 meV per atom with them on their usual meshes. In our tests on small cells of metals, the k-points left errors of up to 4 meV per atom in the mixing energy.", "The cell's spins were started in the antiferromagnetic order that was found for CoGa. Another cell, which was started in ZrCo's order, gave a mixing energy of −2.9 meV per atom, at x = 0.267. No other start was tried, so a lower state may exist, and a real alloy's spins may be disordered. The mixing energy is taken from each end member's own lowest state, which for ZrCo is ferromagnetic.", "CoGa has no spin on some or all of the sites of Zr, whose spins were started all parallel, which needn't be their own order.", "The structure is the supercell's average, in CoGa's symmetry, and the atoms lie up to 0.18 Å from its sites. A learned potential took the relaxation's first steps, and DFT finished it.", "The formation energy is relative to ferromagnetic fcc Co (lower in r²SCAN than its usual form), α-Ga and ω-Zr (lower in r²SCAN than its usual form)."]}, "run_times": {"this_property": ["r²SCAN single point, 8 runs: from 3 s (2 atoms, 500 k-points, spin-polarised) to 40 s (8 atoms, 864 k-points, spin-polarised, light settings) on 4 vCPUs, summing to 88 s.", "r²SCAN relaxation, 6 runs (spin-polarised): from 5 s (2 atoms, 3,456 k-points, 5 steps) to 57 s (4 atoms, 4,320 k-points, 5 steps) on 4 vCPUs, summing to 2.3 min.", "r²SCAN single point with band energies (4 atoms, 4,536 k-points, bands at 369 k-points, spin-polarised): 20 s on 16 vCPUs (Intel Xeon).", "The learned potential PET-OMat, first guess at the structure, which DFT may not use (2 atoms): 7 s on 4 vCPUs (AMD EPYC).", "r²SCAN single point, 12 runs: from 3 s (2 atoms, 256 k-points, spin-polarised) to 25 s (4 atoms, 1,024 k-points, spin-polarised, light settings) on 4 vCPUs (Intel Xeon), summing to 2.3 min.", "r²SCAN single point, 6 runs (spin-polarised): from 26 s (2 atoms, 4,200 k-points) to 17 min (60 atoms, 140 k-points) on 16 vCPUs (Intel Xeon), summing to 28 min.", "r²SCAN relaxation, 4 runs (2 atoms, spin-polarised): from 8 s (11×11×11 k-mesh, 2 steps) to 11 s (6,912 k-points, 4 steps) on 4 vCPUs (Intel Xeon), summing to 37 s.", "r²SCAN relaxation, 6 runs (spin-polarised): from 12 s (8 atoms, 256 k-points, 6 steps) to 32 min (60 atoms, 60 k-points, 4 steps) on 16 vCPUs (Intel Xeon), summing to 76 min.", "r²SCAN single point, 2 runs (2 atoms, spin-polarised): 3 s (256 k-points) and 7 s (2,048 k-points, light settings) on 4 vCPUs (Intel Xeon).", "r²SCAN single point with band energies (2 atoms, 6,912 k-points, bands at 231 k-points, spin-polarised): 15 s on 4 vCPUs (Intel Xeon).", "The learned potential PET-OMat, relaxations of the shaken end members, with the choice of their supercell, 2 runs (60 atoms): 18 s each on 4 vCPUs (AMD EPYC).", "icet and the learned potential PET-OMat, search for a special quasirandom structure, and its relaxation to start DFT from, 2 runs (60 atoms): 30 to 33 s each on 4 vCPUs (AMD EPYC).", "Together these used 28 vCPU-hours.", "Its runs, timed or not, include those on its pure end members."]}}